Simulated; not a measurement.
{"formula": "CoV4S8", "space_group": "P6_3/mmc", "property": "electric field gradients and quadrupole couplings", "method": {"name": "r²SCAN", "program": "dft", "known_error": "In our tests on 74 crystals, none a known magnet or with a U, 83 quadrupole couplings lay typically 10% from the measured ones, but small ones can be far off, and in four salts with nearly degenerate d orbitals Fe's Mössbauer splittings were mostly 1.6 to 3 times too large."}, "notes": ["The gradients are for atoms at rest. Vzz is the tensor's principal value of largest size. A coupling is the size of eQVzz/h, for the isotope's tabulated quadrupole moment Q (Stone, IAEA, INDC(NDS)-0833, 2021). A site's number counts its element's sites in the structure's order.", "The remaining notes are on the crystal's structure and ground state.", "r²SCAN can give a metal moments that are too large, or that the real one lacks, and can choose the wrong order."], "caution": "Some of these results are doubtful; see the notes after them.", "values": {"sites": {"Co": {"Vzz_1e21_V_per_m2": 6.87, "asymmetry": 0.0, "isotope": "59Co", "quadrupole_coupling_size_MHz": 69.8, "highest_NQR_line_MHz": 14.9}, "V1": {"Vzz_1e21_V_per_m2": 2.9, "asymmetry": 0.89, "Vzz_axis": "at right angles to c", "isotope": "51V", "quadrupole_coupling_size_MHz": 3.64, "highest_NQR_line_MHz": 0.715}, "V2": {"Vzz_1e21_V_per_m2": -4.25, "asymmetry": 0.87, "Vzz_axis": "along c", "isotope": "51V", "quadrupole_coupling_size_MHz": 5.34, "highest_NQR_line_MHz": 1.05}, "S1": {"Vzz_1e21_V_per_m2": -4.07, "asymmetry": 0.01, "isotope": "33S", "quadrupole_coupling_size_MHz": 6.83, "highest_NQR_line_MHz": 3.41}, "S2": {"Vzz_1e21_V_per_m2": -3.1, "asymmetry": 0.69, "isotope": "33S", "quadrupole_coupling_size_MHz": 5.2, "highest_NQR_line_MHz": 2.8}}}, "structure": {"cell": {"a": 6.413, "c": 11.809}, "sites": [["Co", "2a", 0, 0, 0], ["V", "2b", 0, 0, 0.25], ["V", "6h", 0.4937, 0.9874, 0.25], ["S", "4f", "1/3", "2/3", 0.1233], ["S", "12k", 0.1666, 0.3332, 0.627]], "relaxed_in": "r²SCAN", "starting_structure": "a guess, made by putting other elements into another crystal's structure, and relaxing or resizing it with learned potentials"}, "ground_state": {"method": "r²SCAN", "program": "dft", "energy_above_hull_meV_per_atom": 42, "magnetic_order": "antiferromagnetic", "kind_of_order_is_decided_in_this_method": false}, "notes_on_the_results": {"notes": ["By Löwdin's projections, V1's d orbitals hold 3.89 electrons, and dxy + dx²−y² − (dxz + dyz)/2 − dz² is +0.15, with z along the axis of Vzz; V2's d orbitals hold 3.86 electrons, and dxy + dx²−y² − (dxz + dyz)/2 − dz² is −0.06, with z along the axis of Vzz. These counts move charge from anions to cations, so they compare only between sites with like neighbours, and to about 0.03 electron. A positive imbalance makes Vzz more positive, but uneven p orbitals, which aren't counted, often outweigh it.", "At Co, S1 and S2, a coarser mesh of k-points may change the gradient by up to a quarter, or by 0.04 × 10²¹ V/m² where it is small.", "The gradients are those of the magnetic state, whose order, uneven filling of the orbitals or slight distortion can give a site a gradient or an asymmetry that the structure's symmetry forbids. Where it makes a site's atoms differ, the largest is given. Vzz runs from −4.25 to −3.57 at V2 and from −3.10 to −2.66 at S2. An NQR line leaves out the hyperfine field of that order, which would split it.", "Where the asymmetry is near 1, Vzz's sign and axis say little.", "The remaining notes are on the crystal's structure and ground state.", "Another structure of this formula, one built by analogy in space group P-1, lies 21 meV per atom below the crystal.", "The magnetic order is undecided, since the lowest states are too close to rank with confidence.", "In its magnetic order, a distortion shifts atoms by up to 0.06 Å, which is averaged out in the structure that is given.", "The ground state's bands, in r²SCAN, touch or overlap only slightly, and that functional can close a real gap."]}, "run_times": {"this_property": ["r²SCAN single point with electric field gradients, 2 runs (52 atoms, spin-polarised): 2.2 min (72 k-points) and 3.2 min (128 k-points) on 16 vCPUs (AMD EPYC).", "r²SCAN single point (52 atoms, 160 k-points, spin-polarised): 4.4 min on 16 vCPUs (AMD EPYC).", "Together these used 2.6 vCPU-hours."]}}